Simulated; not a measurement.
{"material": "amorphous Ti₅₀Cu₂₉B₂₁", "nominal_atomic_percent": {"B": 21.0, "Cu": 29.0, "Ti": 50.0}, "how_its_cells_were_made": "The learned potential PET-MAD-S 1.6 cooled 6 melts of about 100 atoms (starting temperature 2900 to 3000 K) at 79 to 82 K/ps, with its pressure corrected to DFT's, to 45% of their starting temperature, and then to 300 K in a few ps. VASP, in r²SCAN at one k-point, without spin, then relaxed each glass's atoms and volume at 0 K. So fast a quench leaves more disorder than a real glass has, and the composition may really crystallise or unmix.", "cell": "Number 6 of 6. One cell's values scatter about the glass's.", "atoms_in_the_cell": {"B": 21, "Cu": 29, "Ti": 50}, "structure": {"method": "A learned potential's quench, relaxed in r²SCAN by VASP.", "cubic_cell_side_angstrom": 10.922, "positions_angstrom": {"B": [[7.97, 0.02, 10.78], [4.76, 1.55, 5.99], [6.19, 1.14, 6.76], [1.17, 8.04, 6.44], [1.68, 5.3, 7.72], [0.35, 8.62, 7.88], [7.44, 2.83, 3.11], [1.16, 9.29, 0.78], [8.64, 10.55, 9.27], [8.34, 10.71, 1.54], [9.78, 5.19, 5.3], [5.89, 1.99, 2.76], [2.06, 3.75, 8.2], [5.21, 1.99, 10.09], [2.83, 6.93, 3.81], [9.47, 0.43, 4.65], [8.4, 9.94, 4.74], [7.91, 9.06, 6.13], [7.17, 9.59, 9.73], [4.35, 0.4, 10.23], [6.72, 2.88, 9.68]], "Cu": [[8.89, 6.21, 9.22], [5.01, 7.03, 7.76], [9.79, 5.79, 0.47], [6.75, 7.54, 9.51], [2.65, 3.8, 1.48], [1.19, 5.9, 1.53], [3.82, 4.97, 8.24], [6.4, 9.21, 7.63], [3.41, 0.16, 5.27], [8.3, 4.11, 10.29], [1.49, 1.35, 1.12], [8.53, 6.56, 2.41], [6.5, 5.18, 8.9], [2.22, 0.32, 3.15], [4.48, 6.55, 10.13], [2.01, 8.17, 2.35], [7.67, 6.69, 7.13], [1.1, 2.68, 3.31], [5.84, 5.05, 6.52], [8.45, 4.11, 1.9], [0.47, 1.74, 9.9], [2.26, 4.82, 3.79], [2.53, 7.82, 0.01], [4.9, 0.12, 3.17], [1.55, 1.78, 7.68], [4.07, 8.94, 6.54], [6.13, 6.69, 2.93], [5.43, 8.1, 0.96], [10.15, 2.3, 7.2]], "Ti": [[4.24, 1.83, 1.2], [8.5, 4.28, 7.14], [2.08, 5.19, 10.12], [0.54, 6.86, 4.43], [3.7, 2.32, 3.85], [1.88, 10.13, 7.1], [10.67, 6.47, 7.18], [6.02, 10.58, 0.87], [10.29, 10.6, 0.18], [10.8, 4.21, 8.92], [3.76, 6.2, 1.75], [5.48, 2.94, 7.87], [9.81, 1.64, 2.39], [8.9, 1.87, 9.45], [2.79, 6.47, 6.04], [10.87, 3.52, 0.62], [10.37, 9.41, 5.89], [7.19, 2.08, 0.82], [0.72, 4.1, 5.95], [0.1, 7.87, 10.03], [6.08, 7.58, 5.47], [7.55, 0.64, 3.46], [6.88, 5.93, 0.63], [3.36, 10.05, 1.13], [4.61, 5.37, 4.46], [1.97, 9.12, 4.63], [5.99, 10.35, 5.4], [2.01, 10.41, 9.79], [10.5, 4.77, 3.18], [4.42, 8.55, 3.6], [10.61, 10.85, 8.24], [8.34, 8.58, 0.39], [7.18, 8.91, 3.02], [3.28, 3.18, 6.3], [2.37, 7.53, 8.42], [6.54, 0.6, 8.98], [8.9, 8.63, 8.22], [4.13, 0.53, 7.89], [10.17, 9.98, 3.04], [0.63, 1.0, 5.26], [4.69, 9.17, 9.54], [2.95, 2.4, 9.74], [9.17, 2.81, 4.76], [8.94, 7.45, 4.78], [8.34, 0.46, 6.66], [5.58, 4.13, 2.43], [4.97, 4.13, 10.71], [7.6, 5.07, 4.38], [10.54, 7.83, 1.8], [6.3, 2.77, 5.05]]}}, "density": {"method": "The volume that VASP's r²SCAN gave after the learned potential's quench.", "known_error": "Against 31 measured amorphous metals it was 3% high on average, and its root-mean-square error in a change was 9%.", "g_per_cm3": 5.69}, "resistivity": {"method": "Calculated by the Kubo–Greenwood formula, in r²SCAN without spin, by our plane-wave PAW DFT code, at 500 eV on a shifted 3×3×3 mesh. The formula's delta function is broadened to a half-width of 0.1 eV at 1/e of its height. The conductivity is averaged over the axes. The structure is VASP's relaxed one, with no thermal motion, so the temperature enters only by the Fermi function. Spin–orbit coupling, localisation beyond the cell, and a real sample's impurities, voids and surfaces are left out.", "known_error": "It narrowly missed our bar on 93 measured amorphous metals with under 40% of Mn, Fe and Co. It was about 10% low on average, and the root-mean-square error of the logarithm was 26% (32% among films), against 53% for one constant. By a split made afterwards, the 71 that are based on transition metals give 21% against 28%, with 83% of clearly different pairs in the right order, where our bar is 85%. All ten that measure over 300 µΩ cm came out at 0.4 to 0.7 of that. Only one of the 93 held nitrogen, and none was a boride or phosphide of an early transition metal.", "at_300_k_microohm_cm": 179.0, "at_other_broadenings_microohm_cm": {"0.05 eV": 179.0, "0.2 eV": 182.0, "0.4 eV": 179.0}, "notes_on_the_results": {"cautions": ["Among the checked alloys that were calculated at 100 to 200 µΩ cm, one constant did as well as this method (22%), so a small difference from another such alloy may not be real."]}}, "density_of_states": {"method": "Our sums over the same levels, in r²SCAN without spin, by our plane-wave PAW DFT code, each broadened by exp(−x²/s²) with s = 0.15 eV, and counting both spins.", "known_error": "It wasn't checked against measurements. A measured Sommerfeld coefficient is larger than the bare one, by the electrons' coupling to vibrations and spins.", "at_the_fermi_level_per_ev_and_atom": 0.83}, "run_times": ["r²SCAN ground state and Kubo–Greenwood sums in our DFT code (100 atoms): 175 s on 16 vCPUs (AMD EPYC)."]}